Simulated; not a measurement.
{"formula": "GdScO3", "space_group": "Pnma", "property": "core-level binding energy in X-ray photoemission", "of": {"line": "O 1s"}, "method": {"name": "HSE06 without the valence electrons' spin–orbit coupling, with a core electron taken out of one atom in a supercell of 80 atoms, and the valence electrons relaxed (ΔSCF)", "program": "dft", "known_error": "In our tests without moments, this calculation in HSE06 missed 25 measured lines of B to Ti by 0.45 eV on average, mostly on the low side."}, "notes": ["The spins were started in the crystal's antiferromagnetic order.", "The hole leaves the supercell charged. The DFT code adds 0.41 eV for its periodic images, with the electrons' permittivity of 4.9 to 5.2 that it gives in PBEsol.", "Counted from the valence band's top, an energy tells as much of that top as of the atom's charge, and a spectrum that is counted from the Fermi level would lie higher.", "The sites of O are numbered as the structure lists them, and a value without a site is the mean over its atoms.", "The energies are the calculation's own, with no measured line to set their scale. In the supercell, the DFT code's search for a lower state of the electrons was off. Satellites, vibrations and surfaces are left out.", "The remaining notes are on the crystal's structure and ground state.", "The gap in r²SCAN is typically 20 to 30% too narrow, by our tests.", "r²SCAN can choose the wrong magnetic order, or give one to a crystal that really has none."], "caution": "The crystal's structure or ground state is in some doubt; see the notes after the results.", "structure": {"cell": {"a": 5.75, "b": 7.944, "c": 5.479}, "sites": [["Gd", "4c", 0.0609, 0.25, 0.4819], ["Sc", "4a", 0, 0, 0], ["O", "4c", 0.4498, 0.25, 0.6221], ["O", "8d", 0.1953, 0.5638, 0.6929]], "relaxed_in": "r²SCAN", "starting_structure": "a measured one from the Crystallography Open Database"}, "values": {"binding_energy_from_the_valence_band_top_eV": 526.03, "binding_energy_from_the_valence_band_top_by_site_eV": {"O1": 526.01, "O2": 526.03}, "counted_from": "the valence band's top"}, "ground_state": {"method": "r²SCAN", "program": "dft", "energy_above_hull_meV_per_atom": 0, "magnetic_order": "antiferromagnetic"}, "notes_on_the_results": {"notes": ["The same calculation in plain r²SCAN gives a mean of 527.41 eV. Part of that difference is the core's own, and alike in all of the element's crystals.", "The remaining notes are on the crystal's structure and ground state.", "Learned potentials relaxed some other structures of this formula and put them higher, and DFT didn't calculate them, so one may still be lower."]}, "run_times": {"this_property": ["HSE06 single point (20 atoms, 32 k-points, spin-polarised): 71 s on 16 vCPUs (AMD EPYC).", "PBEsol DFPT permittivity and Born charges with their ground state (20 atoms, 36 k-points, 144-point k-mesh for the field's response in a reduced basis, spin-polarised): 2.4 min on 16 vCPUs (AMD EPYC).", "pydefect, image-charge correction: 2 s on 4 vCPUs (AMD EPYC).", "HSE06 ΔSCF core-level binding energy from a ground state and a core-hole run, 2 runs (80 atoms, 8 k-points, spin-polarised): 63 to 73 min each on 32 vCPUs (AMD EPYC).", "r²SCAN single point (20 atoms, 32 k-points, spin-polarised): 34 s on 4 vCPUs (AMD EPYC).", "r²SCAN ΔSCF core-level binding energy from a ground state and a core-hole run, 2 runs (80 atoms, 8 k-points, spin-polarised): 3.1 to 4.8 min each on 16 vCPUs (AMD EPYC).", "Together these used 76 vCPU-hours."]}}